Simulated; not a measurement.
{"formula": "Au2Ga", "space_group": "Cmc2_1", "property": "Mössbauer parameters", "of": {"nucleus": "197Au"}, "method": {"name": "r²SCAN", "program": "dft", "known_error": "Those of linear gold(I) were 11 to 38% too small, and those of square-planar gold(III) up to 1.9 mm/s off, most of all where the measured one is near zero."}, "notes": ["Spin–orbit coupling is left out, which can move the gradients at and beside Au. In our tests it moved some heavy elements' by next to nothing, and Bi's in Bi₂Se₃ by over half.", "Where the asymmetry is near 1, the signs and Vzz's axis say little.", "The remaining notes are on the crystal's structure and ground state.", "A real form can lie above another if it is made at high pressure or temperature. DFT can also misrank two forms, as r²SCAN puts rutile above anatase, and hcp Co above bcc."], "structure": {"cell": {"a": 3.362, "b": 17.85, "c": 6.875}, "sites": [["Au", "4a", 0, 0.0356, 0], ["Au", "4a", 0, 0.1771, 0.4011], ["Au", "4a", 0, 0.3298, 0.5458], ["Au", "4a", 0, 0.4137, 0.1761], ["Ga", "4a", 0, 0.2098, 0.7709], ["Ga", "4a", 0, 0.4405, 0.8035]], "relaxed_in": "r²SCAN", "starting_structure": "a measured one from the Crystallography Open Database"}, "values": {"sites": {"Au1": {"isomer_shift_mm_per_s": null, "quadrupole_splitting_mm_per_s": -0.44, "Vzz_1e21_V_per_m2": -4.03, "asymmetry": 0.41, "Vzz_axis": "at 72° to its shortest bond (to Ga)"}, "Au2": {"isomer_shift_mm_per_s": null, "quadrupole_splitting_mm_per_s": 0.94, "Vzz_1e21_V_per_m2": 8.3, "asymmetry": 0.67, "Vzz_axis": "along a"}, "Au3": {"isomer_shift_mm_per_s": null, "quadrupole_splitting_mm_per_s": 1.26, "Vzz_1e21_V_per_m2": 11.9, "asymmetry": 0.18, "Vzz_axis": "along a"}, "Au4": {"isomer_shift_mm_per_s": null, "quadrupole_splitting_mm_per_s": -0.93, "Vzz_1e21_V_per_m2": -7.9, "asymmetry": 0.82, "Vzz_axis": "at 23° to its shortest bond (to Ga)"}}}, "ground_state": {"method": "r²SCAN", "program": "dft", "energy_above_hull_meV_per_atom": 20, "magnetic_order": "none"}, "notes_on_the_results": {"notes": ["The parameters are for atoms at rest. Velocities are for the γ ray of 77.3 keV. The splitting has the sign of eQVzz, for the ground level's tabulated quadrupole moment Q of +547 mb (Stone, IAEA, INDC(NDS)-0833, 2021). A site's number counts its element's sites in the structure's order.", "At Au1 the isomer shift comes out as +0.56 mm/s.", "At Au2 the isomer shift comes out as +1.02 mm/s.", "At Au3 the isomer shift comes out as +1.23 mm/s.", "At Au4 the isomer shift comes out as +0.25 mm/s.", "By Löwdin's projections in the DFT code, Au2's d orbitals hold 9.65 electrons, and dxy + dx²−y² − (dxz + dyz)/2 − dz² is −0.04, with z along the axis of Vzz; Au3's d orbitals hold 9.63 electrons, and dxy + dx²−y² − (dxz + dyz)/2 − dz² is −0.05, with z along the axis of Vzz; Au4's d orbitals hold 9.68 electrons, and dxy + dx²−y² − (dxz + dyz)/2 − dz² is +0.03, with z along the axis of Vzz. These counts move charge from anions to cations, so they compare only between sites with like neighbours, and to about 0.03 electron. A positive imbalance makes Vzz more positive, but uneven p orbitals, which aren't counted, often outweigh it.", "The isomer shift is against a source in Pt, from the density at the nucleus by a straight line that is fitted to the measured shifts of 12 sites. It misses those by nearly a fifth of their range, so the shift isn't given as a value.", "The remaining notes are on the crystal's structure and ground state.", "Another structure of this formula, one from Alexandria in space group P2_1/m, lies 18 meV per atom below the crystal."]}, "run_times": {"this_property": ["r²SCAN single point with electric field gradients (12 atoms, 960 k-points): 3.2 min on 4 vCPUs (Intel Xeon).", "r²SCAN single point with electric field gradients on a coarser k-mesh as a check (12 atoms, 400 k-points): 96 s on 4 vCPUs (Intel Xeon).", "r²SCAN single point (12 atoms, 400 k-points): 67 s on 4 vCPUs (AMD EPYC).", "Together these used 24 vCPU-minutes."]}}